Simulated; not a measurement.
{"formula": "Na2PdO2", "space_group": "Immm", "property": "point defect", "of": {"defect": "Pd on Na's site"}, "method": {"name": "HSE06 supercell at one k-point, with the atoms held where r²SCAN left them after a search in PBEsol, and corrected for its size", "program": "VASP 6.6.1, with our DFT code for the band gap and the permittivities, and pydefect 0.10.1 for the correction"}, "notes": ["Charges from +3 to −1 were calculated, in a supercell of 60 atoms whose images lie 9.5 Å apart. There, at one mean-value k-point, away from Γ, VASP relaxed 16 defect structures with PBEsol, and then, with r²SCAN, the best at each charge that the defect held. A relaxation stops, often at its first step in the second functional, once it is predicted to gain under 4 meV more in the first or 8 meV in the second, and that gain is counted. One that runs out of steps may have up to 50 meV left. The size correction (after Kumagai and Oba) uses a static permittivity of 5.4 to 10.6 by axis.", "Where Pd has a partly filled d or f shell, its levels are less sure, since its structures and spins come from semilocal functionals, and a hybrid too can misplace such a shell.", "Each charge's spin was chosen at a k-point that splits degenerate levels, and in PBEsol unless another came close there, so a higher one may be the true one. Only the nearest neighbours are listed, so longer bonds may be left out.", "In such a compound of Pd, HSE06's gap may be too wide as well as too narrow, and the levels' depths err with it.", "The remaining notes are on the crystal's structure and ground state.", "In our tests on compounds of Rh, Ir, Pd, Pt or Au with oxygen or a halogen, the gap in r²SCAN was typically 30 to 50% narrower than HSE06's, which may itself be too wide."], "structure": {"cell": {"a": 3.071, "b": 4.549, "c": 9.63}, "sites": [["Na", "4i", 0, 0, 0.3201], ["Pd", "2a", 0, 0, 0], ["O", "4j", 0.5, 0, 0.14]], "relaxed_in": "r²SCAN", "starting_structure": "a calculated one, made by putting other elements into a structure from the Materials Project or the Crystallography Open Database and relaxing it with the learned potential PET-OMat"}, "values": {"host_band_gap_eV": 3.11, "stable_charges": [1, 0, -1], "transition_levels": [{"charges": "+1/0", "above_valence_band_eV": 0.6, "below_conduction_band_eV": 2.51}, {"charges": "0/-1", "above_valence_band_eV": 1.93, "below_conduction_band_eV": 1.18}]}, "ground_state": {"method": "r²SCAN", "program": "our DFT code", "energy_above_hull_meV_per_atom": 0, "magnetic_order": "none"}, "notes_on_the_results": {"notes": ["VASP then ran HSE06 on three of the defect's structures and on the perfect cell, with the atoms held. Those are the states that were stable in r²SCAN or might become so, with any other spin that lay lowest in PBEsol but that neither of the two could hold, and the hybrid hasn't tested any other charge. The valence-band top is the perfect cell's highest level, moved by r²SCAN's step from its k-point to the true top, and the gap of 3.1 eV is HSE06's by our DFT code.", "As the Fermi level rises through the gap, the defect's charge goes from +1 to 0, then −1. (+1/0) lies 0.60 eV above the valence-band top and 2.51 eV below the conduction-band bottom. (0/−1) lies 1.93 eV above the valence-band top and 1.18 eV below the conduction-band bottom.", "Counting from the valence-band top, the study from r²SCAN's energies, in the same gap, has (+1/0) at 0.92 eV; (0/−1) at 1.77 eV.", "At a charge of +1, it has 4 O at 2.04 to 2.51 Å, where Na had 4 O at 2.31 Å, and lies 0.3 Å off the site. At a charge of 0, with one unpaired electron and 73% of the atoms' spin on one Pd, it has 2 O at 2.10 Å, where Na had 4 O at 2.31 Å (of which 2 O are now 2.65 Å away), and lies 0.4 Å off the site. At a charge of −1, it has 2 O at 2.13 Å, where Na had 4 O at 2.31 Å (of which 2 O are now 2.85 Å away), and lies 0.5 Å off the site."], "on_the_method": {"known_error": "This sort of defect wasn't checked systematically, but donors' levels deeper than 0.1 eV were 0.3 eV from measured ones on average, and anion vacancies' 0.5 eV."}}, "run_times": {"this_property": ["Our DFT code, r²SCAN single point (5 atoms, 135 k-points): 7 s on 4 vCPUs (Intel Xeon).", "Our DFT code, HSE06 single point with band energies (5 atoms, 135 k-points, bands at 7 k-points): 34 s on 16 vCPUs (Intel Xeon).", "Our DFT code, r²SCAN single point with band energies (5 atoms, 384 k-points, bands at 4 k-points): 8 s on 4 vCPUs (Intel Xeon).", "Our DFT code, r²SCAN DFPT Γ-point phonons, permittivity and Born charges with their ground state (5 atoms, 240 k-points, further k-points of its own for the field's response): 12 s on 16 vCPUs (Intel Xeon).", "pydefect, finite-size charge corrections, 17 runs: 2 to 3 s each on 4 vCPUs, summing to 40 s.", "Its runs, timed or not, include those on the perfect crystal, and the semilocal search for the defect's structures."]}}